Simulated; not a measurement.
{"material": "amorphous B₂Hf₂O₇ on InP", "family": "amorphous insulators on silicon, germanium and other cubic channels", "design": {"channel": "InP", "host": "Hf", "guest": "B", "share": 0.5, "nitrogen": 0}, "what": "one periodic stack of amorphous B₂Hf₂O₇ and InP(001), with two interfaces", "formula": "Hf28In48B28O110P40", "method": "A stack is periodic, with two abrupt interfaces on InP(001), and has no native oxide, interlayer, hydrogen or fixed charge. Both of the channel's faces end in In. The insulator has just enough extra anions to take the electrons of the faces' cut bonds. The insulator was melted and quenched between the faces by the learned potential PET-MAD, with every mass set to 25 u, under restraints that keep the channel whole, its back bonds free of anions, the anions apart and the film unpolarised. Then r²SCAN relaxed it for up to about eight steps at one k-point, with the channel's inner planes held, and lined up the two sides by the potentials at their atoms. The insulator's edges are medians over 6 cells of the glass alone, which PET-MAD quenched and r²SCAN relaxed. They are from PBE0 with 1/ε∞ of exact exchange, in one snapshot of PET-MAD's zero-point and 300 K vibrations. The channel's edges are HSE06's at r²SCAN's lattice, with the valence edge raised as spin–orbit coupling raises r²SCAN's. The code is our DFT code, but for the channel's lattice and spin–orbit shift and the glass's ε∞, which are VASP's.", "check_against_measurements": {"summary": "This method failed its check, against internal photoemission from one group on 12 channels and photoemission from seven groups on silicon. Between channels, a change in the insulator's conduction edge over the channel's valence edge was 0.68 eV off (root mean square), where 0.5 was allowed and predicting no change gives 0.70. A change of insulator was 0.69 eV off for electrons, against 0.64, and 0.87 for holes, against 0.92. Without silica, both were about twice as far off as predicting no change. Against internal photoemission, the conduction edges of insulators other than silica lay 0.5 eV too low on silicon, on average, and 0.5 eV too high on germanium. Barriers for holes were 0.7 eV too high on average, and Al₂O₃'s and HfO₂'s on silicon 0.9 to 2.3 eV too high. Nine of the alloy channels weren't compared, SiGe among them. The channel's gap, which the barrier for electrons subtracts, is unchecked, as are the density, the permittivity and the bonds.", "properties": {}}, "caveats": ["The potential feels no long-range field, and it sets where the ions near the interface end up, and so the interface's dipole. Melting eight pairs again in r²SCAN moved their mean barriers by up to 0.7 eV, and the standard errors leave that out.", "A stack has a gap if r²SCAN gives it over 0.3 eV at its one k-point. The others are averaged in, and the mean is unsound if they are the majority.", "By our own rule, a cell is partly crystallised if its cations' strongest Bragg peak is over half a perfect crystal's. Glassy ones have 0.15 to 0.4 of it, and some lie between.", "The hybrid's gaps of these glasses can miss those of real films by about 2 eV either way. Silica's is 9.9 eV against a measured 8.9 (Afanas'ev and Stesmans, 2000)."], "this_stack": {"electron_barrier_ev": 3.289, "hole_barrier_ev": 2.705, "r2scan_gap_at_one_k_point_ev": 1.86}, "mean_of_all_stacks": {"electron_barrier_ev": 3.438, "hole_barrier_ev": 2.556, "percent_with_a_gap": 90.0}, "partly_crystallised": false, "strongest_bragg_peak_of_the_cations": 0.19, "mean_atom_of_the_channel_faces": {"bonds_to_insulator_anions": 2.562, "bonds_to_insulator_cations": 0.062, "bonds_along_the_face": 0.0, "share_with_under_four_bonds": 0.0}, "largest_force_left_ev_angstrom": 0.111, "quench_ps": 13.8, "structure_from_learned_potential": {"lattice_angstrom": [[11.81, 0.0, 0.0], [0.0, 11.81, 0.0], [0.0, 0.0, 34.004]], "sites_fractional": [["In", 0.0054, 0.9991, 0.4393], ["In", 0.237, 0.2444, 0.428], ["In", 0.0047, 0.5384, 0.442], ["In", 0.2509, 0.7458, 0.4337], ["In", 0.4867, 0.9807, 0.4254], ["In", 0.725, 0.229, 0.432], ["In", 0.4822, 0.4874, 0.4335], ["In", 0.7817, 0.7651, 0.4329], ["P", 0.1118, 0.3848, 0.3937], ["P", 0.3712, 0.1236, 0.3875], ["P", 0.1249, 0.8755, 0.3922], ["P", 0.3776, 0.6232, 0.3901], ["P", 0.6219, 0.3759, 0.3912], ["P", 0.8749, 0.122, 0.3948], ["P", 0.6343, 0.8678, 0.3906], ["P", 0.8831, 0.6286, 0.3885], ["In", 0.9992, 0.2524, 0.3494], ["In", 0.2456, 0.9964, 0.3466], ["In", 0.0045, 0.754, 0.3466], ["In", 0.2452, 0.4961, 0.3487], ["In", 0.4983, 0.2502, 0.3464], ["In", 0.7521, 0.0009, 0.3477], ["In", 0.5028, 0.7476, 0.3473], ["In", 0.7523, 0.5021, 0.3481], ["P", 0.125, 0.125, 0.3039], ["P", 0.375, 0.375, 0.3039], ["P", 0.125, 0.625, 0.3039], ["P", 0.375, 0.875, 0.3039], ["P", 0.625, 0.125, 0.3039], ["P", 0.875, 0.375, 0.3039], ["P", 0.625, 0.625, 0.3039], ["P", 0.875, 0.875, 0.3039], ["In", 0.0, 0.0, 0.2605], ["In", 0.25, 0.25, 0.2605], ["In", 0.0, 0.5, 0.2605], ["In", 0.25, 0.75, 0.2605], ["In", 0.5, 0.0, 0.2605], ["In", 0.75, 0.25, 0.2605], ["In", 0.5, 0.5, 0.2605], ["In", 0.75, 0.75, 0.2605], ["P", 0.125, 0.375, 0.2171], ["P", 0.375, 0.125, 0.2171], ["P", 0.125, 0.875, 0.2171], ["P", 0.375, 0.625, 0.2171], ["P", 0.625, 0.375, 0.2171], ["P", 0.875, 0.125, 0.2171], ["P", 0.625, 0.875, 0.2171], ["P", 0.875, 0.625, 0.2171], ["In", 0.0, 0.25, 0.1737], ["In", 0.25, 0.0, 0.1737], ["In", 0.0, 0.75, 0.1737], ["In", 0.25, 0.5, 0.1737], ["In", 0.5, 0.25, 0.1737], ["In", 0.75, 0.0, 0.1737], ["In", 0.5, 0.75, 0.1737], ["In", 0.75, 0.5, 0.1737], ["P", 0.125, 0.125, 0.1302], ["P", 0.375, 0.375, 0.1302], ["P", 0.125, 0.625, 0.1302], ["P", 0.375, 0.875, 0.1302], ["P", 0.625, 0.125, 0.1302], ["P", 0.875, 0.375, 0.1302], ["P", 0.625, 0.625, 0.1302], ["P", 0.875, 0.875, 0.1302], ["In", 0.0021, 0.9975, 0.0847], ["In", 0.259, 0.2398, 0.0885], ["In", 0.9956, 0.5035, 0.0883], ["In", 0.2501, 0.7537, 0.088], ["In", 0.5019, 0.0005, 0.086], ["In", 0.7494, 0.25, 0.0846], ["In", 0.5112, 0.494, 0.0847], ["In", 0.758, 0.744, 0.0857], ["P", 0.1335, 0.3747, 0.0529], ["P", 0.3766, 0.1216, 0.0397], ["P", 0.137, 0.8745, 0.0401], ["P", 0.3814, 0.6307, 0.0465], ["P", 0.6302, 0.3703, 0.0334], ["P", 0.871, 0.1199, 0.0434], ["P", 0.6338, 0.8782, 0.0445], ["P", 0.8677, 0.6084, 0.0412], ["In", 0.0082, 0.2521, 0.0117], ["In", 0.2618, 0.9951, 0.9914], ["In", 0.0229, 0.7172, 0.007], ["In", 0.2528, 0.4993, 0.0106], ["In", 0.4685, 0.2671, 0.9931], ["In", 0.7375, 0.9999, 0.9938], ["In", 0.4946, 0.765, 0.0055], ["In", 0.7796, 0.4508, 0.9819], ["O", 0.4506, 0.2635, 0.6021], ["O", 0.4277, 0.8814, 0.7992], ["O", 0.7108, 0.0617, 0.6258], ["O", 0.1757, 0.5897, 0.4535], ["B", 0.8098, 0.6451, 0.9358], ["B", 0.5606, 0.9087, 0.5563], ["O", 0.6942, 0.6765, 0.542], ["Hf", 0.3229, 0.3851, 0.9208], ["B", 0.2223, 0.8499, 0.6843], ["O", 0.1654, 0.3857, 0.5845], ["O", 0.0412, 0.6267, 0.898], ["O", 0.705, 0.634, 0.9558], ["O", 0.6049, 0.5838, 0.8987], ["O", 0.6891, 0.9924, 0.7246], ["Hf", 0.002, 0.7855, 0.8902], ["B", 0.3515, 0.6095, 0.8404], ["Hf", 0.4226, 0.7774, 0.6791], ["O", 0.9458, 0.283, 0.8218], ["O", 0.2181, 0.5113, 0.9112], ["O", 0.3066, 0.9303, 0.6839], ["Hf", 0.7531, 0.8943, 0.8925], ["B", 0.2386, 0.4684, 0.5986], ["B", 0.3224, 0.1834, 0.7467], ["Hf", 0.5762, 0.1502, 0.5992], ["B", 0.7303, 0.9252, 0.7539], ["Hf", 0.1725, 0.7491, 0.6038], ["B", 0.5275, 0.1218, 0.4843], ["B", 0.7906, 0.4218, 0.4879], ["B", 0.9707, 0.9157, 0.6405], ["O", 0.6515, 0.8875, 0.7808], ["Hf", 0.0411, 0.2448, 0.8688], ["B", 0.1479, 0.2124, 0.9487], ["O", 0.7228, 0.3225, 0.4862], ["O", 0.4548, 0.4013, 0.8855], ["O", 0.5408, 0.6821, 0.7613], ["B", 0.2519, 0.8931, 0.902], ["O", 0.4834, 0.844, 0.5367], ["B", 0.9393, 0.8866, 0.9552], ["O", 0.043, 0.4133, 0.8823], ["O", 0.8835, 0.8514, 0.849], ["O", 0.4555, 0.6518, 0.8353], ["O", 0.6584, 0.2778, 0.572], ["O", 0.2155, 0.5829, 0.5962], ["Hf", 0.9915, 0.3825, 0.7816], ["O", 0.5051, 0.0837, 0.6535], ["O", 0.2272, 0.1672, 0.7223], ["Hf", 0.5967, 0.3526, 0.5268], ["O", 0.3813, 0.8603, 0.4516], ["Hf", 0.3741, 0.3372, 0.8265], ["Hf", 0.0466, 0.4812, 0.9382], ["O", 0.155, 0.859, 0.8824], ["B", 0.3465, 0.3234, 0.4932], ["Hf", 0.8732, 0.7582, 0.8019], ["O", 0.4462, 0.0398, 0.4862], ["O", 0.9203, 0.2053, 0.905], ["Hf", 0.496, 0.8815, 0.9206], ["O", 0.8418, 0.8903, 0.7599], ["O", 0.4302, 0.1906, 0.8493], ["O", 0.4852, 0.4908, 0.7532], ["Hf", 0.5792, 0.1088, 0.8542], ["O", 0.8982, 0.868, 0.4614], ["O", 0.2525, 0.7552, 0.6609], ["O", 0.5288, 0.2138, 0.5079], ["Hf", 0.3194, 0.1294, 0.8917], ["B", 0.0926, 0.7298, 0.7893], ["O", 0.6601, 0.9078, 0.9416], ["O", 0.1164, 0.5781, 0.9823], ["Hf", 0.7597, 0.2116, 0.9154], ["B", 0.4105, 0.5008, 0.5134], ["O", 0.1554, 0.3308, 0.9505], ["O", 0.7453, 0.4652, 0.8371], ["O", 0.2035, 0.7387, 0.7841], ["B", 0.7635, 0.4802, 0.7981], ["O", 0.5248, 0.8312, 0.6401], ["O", 0.3141, 0.5008, 0.8338], ["O", 0.1091, 0.4589, 0.5227], ["O", 0.8689, 0.5005, 0.7818], ["O", 0.3504, 0.8455, 0.8875], ["O", 0.5347, 0.0189, 0.5672], ["O", 0.3368, 0.4281, 0.6149], ["O", 0.8852, 0.9002, 0.9891], ["Hf", 0.1627, 0.6177, 0.5126], ["B", 0.1634, 0.0322, 0.8258], ["O", 0.5843, 0.0948, 0.7974], ["Hf", 0.9821, 0.8194, 0.5135], ["O", 0.1431, 0.9405, 0.8017], ["O", 0.0544, 0.8471, 0.6267], ["O", 0.7534, 0.8809, 0.6473], ["B", 0.2729, 0.9843, 0.5826], ["O", 0.0384, 0.6963, 0.8256], ["B", 0.7344, 0.7842, 0.5494], ["O", 0.0446, 0.985, 0.507], ["O", 0.6761, 0.4706, 0.771], ["O", 0.2569, 0.2941, 0.8701], ["O", 0.4088, 0.1114, 0.7332], ["O", 0.7385, 0.4932, 0.5165], ["O", 0.9401, 0.3728, 0.9733], ["O", 0.3768, 0.2178, 0.9393], ["Hf", 0.5737, 0.7524, 0.8124], ["O", 0.2239, 0.7873, 0.4966], ["O", 0.0243, 0.8046, 0.9517], ["O", 0.952, 0.9305, 0.6799], ["O", 0.7297, 0.6897, 0.8124], ["O", 0.4164, 0.8957, 0.9737], ["O", 0.7019, 0.1475, 0.964], ["O", 0.7235, 0.6496, 0.4727], ["O", 0.4541, 0.6283, 0.702], ["B", 0.7199, 0.6127, 0.5096], ["O", 0.5182, 0.5057, 0.4962], ["O", 0.3779, 0.4189, 0.9766], ["O", 0.327, 0.2552, 0.7771], ["O", 0.2773, 0.8669, 0.5818], ["O", 0.6026, 0.8454, 0.8679], ["B", 0.1094, 0.1832, 0.7335], ["O", 0.0878, 0.7329, 0.5534], ["O", 0.8867, 0.5664, 0.947], ["O", 0.605, 0.1108, 0.4538], ["O", 0.2623, 0.028, 0.5434], ["O", 0.2697, 0.0196, 0.8447], ["O", 0.6683, 0.8711, 0.563], ["Hf", 0.2759, 0.8418, 0.8256], ["Hf", 0.1423, 0.1288, 0.5142], ["Hf", 0.6154, 0.9501, 0.6686], ["O", 0.0768, 0.2623, 0.5392], ["O", 0.8273, 0.7292, 0.9095], ["O", 0.1502, 0.1621, 0.9125], ["B", 0.7914, 0.9736, 0.6273], ["O", 0.3678, 0.3606, 0.4552], ["O", 0.1357, 0.1489, 0.9822], ["B", 0.565, 0.4536, 0.7797], ["B", 0.4944, 0.6006, 0.7383], ["O", 0.5331, 0.4006, 0.8141], ["Hf", 0.3408, 0.0996, 0.6676], ["O", 0.7287, 0.0576, 0.8811], ["O", 0.3345, 0.5809, 0.5167], ["Hf", 0.5097, 0.9892, 0.762], ["O", 0.1398, 0.8505, 0.7099], ["O", 0.2764, 0.2341, 0.4962], ["O", 0.4774, 0.037, 0.8974], ["O", 0.0675, 0.2865, 0.7404], ["O", 0.8798, 0.4327, 0.4656], ["O", 0.7156, 0.3795, 0.9265], ["Hf", 0.0097, 0.9256, 0.7327], ["O", 0.506, 0.8879, 0.7129], ["O", 0.1095, 0.4673, 0.8056], ["O", 0.8452, 0.8083, 0.5436], ["O", 0.0496, 0.0858, 0.7358], ["O", 0.6472, 0.2536, 0.8712], ["Hf", 0.6244, 0.4285, 0.8753], ["O", 0.097, 0.1196, 0.8331], ["O", 0.0093, 0.7604, 0.7625], ["O", 0.5212, 0.7114, 0.9451], ["O", 0.9131, 0.9322, 0.919], ["Hf", 0.1407, 0.5456, 0.8561], ["B", 0.3679, 0.3171, 0.6235], ["Hf", 0.3503, 0.898, 0.509], ["O", 0.2577, 0.9808, 0.9281], ["O", 0.2627, 0.678, 0.852], ["B", 0.1148, 0.3707, 0.5484], ["O", 0.3915, 0.3848, 0.5253], ["O", 0.322, 0.2611, 0.6549], ["O", 0.9017, 0.9778, 0.615], ["B", 0.6065, 0.6418, 0.9321], ["O", 0.2802, 0.0501, 0.6146], ["O", 0.0012, 0.6667, 0.4887], ["O", 0.1216, 0.1305, 0.4556]]}, "structure_after_r2scan": {"lattice_angstrom": [[11.81, 0.0, 0.0], [0.0, 11.81, 0.0], [0.0, 0.0, 34.004]], "sites_fractional": [["In", 0.004, 0.0017, 0.4397], ["In", 0.2382, 0.2449, 0.429], ["In", 0.0063, 0.5392, 0.4431], ["In", 0.2487, 0.7464, 0.4342], ["In", 0.4873, 0.9809, 0.4254], ["In", 0.7244, 0.2297, 0.4331], ["In", 0.4788, 0.487, 0.4343], ["In", 0.782, 0.7646, 0.4328], ["P", 0.1124, 0.385, 0.3947], ["P", 0.3713, 0.1245, 0.388], ["P", 0.1234, 0.8769, 0.3927], ["P", 0.3767, 0.624, 0.3905], ["P", 0.6211, 0.3769, 0.3924], ["P", 0.8746, 0.1243, 0.3951], ["P", 0.6345, 0.8679, 0.3906], ["P", 0.8842, 0.6273, 0.389], ["In", 0.0004, 0.2535, 0.3496], ["In", 0.2457, 0.9967, 0.3468], ["In", 0.0041, 0.754, 0.3468], ["In", 0.2453, 0.4957, 0.349], ["In", 0.4991, 0.2509, 0.3467], ["In", 0.7526, 0.0015, 0.3479], ["In", 0.5027, 0.7477, 0.3473], ["In", 0.7523, 0.5021, 0.3484], ["P", 0.125, 0.125, 0.3039], ["P", 0.375, 0.375, 0.3039], ["P", 0.125, 0.625, 0.3039], ["P", 0.375, 0.875, 0.3039], ["P", 0.625, 0.125, 0.3039], ["P", 0.875, 0.375, 0.3039], ["P", 0.625, 0.625, 0.3039], ["P", 0.875, 0.875, 0.3039], ["In", 0.0, 0.0, 0.2605], ["In", 0.25, 0.25, 0.2605], ["In", 0.0, 0.5, 0.2605], ["In", 0.25, 0.75, 0.2605], ["In", 0.5, 0.0, 0.2605], ["In", 0.75, 0.25, 0.2605], ["In", 0.5, 0.5, 0.2605], ["In", 0.75, 0.75, 0.2605], ["P", 0.125, 0.375, 0.2171], ["P", 0.375, 0.125, 0.2171], ["P", 0.125, 0.875, 0.2171], ["P", 0.375, 0.625, 0.2171], ["P", 0.625, 0.375, 0.2171], ["P", 0.875, 0.125, 0.2171], ["P", 0.625, 0.875, 0.2171], ["P", 0.875, 0.625, 0.2171], ["In", 0.0, 0.25, 0.1737], ["In", 0.25, 0.0, 0.1737], ["In", 0.0, 0.75, 0.1737], ["In", 0.25, 0.5, 0.1737], ["In", 0.5, 0.25, 0.1737], ["In", 0.75, 0.0, 0.1737], ["In", 0.5, 0.75, 0.1737], ["In", 0.75, 0.5, 0.1737], ["P", 0.125, 0.125, 0.1302], ["P", 0.375, 0.375, 0.1302], ["P", 0.125, 0.625, 0.1302], ["P", 0.375, 0.875, 0.1302], ["P", 0.625, 0.125, 0.1302], ["P", 0.875, 0.375, 0.1302], ["P", 0.625, 0.625, 0.1302], ["P", 0.875, 0.875, 0.1302], ["In", 0.9982, 0.9998, 0.0846], ["In", 0.2553, 0.2431, 0.0884], ["In", 0.992, 0.5063, 0.088], ["In", 0.2468, 0.7559, 0.088], ["In", 0.4984, 0.0031, 0.086], ["In", 0.7464, 0.2512, 0.0844], ["In", 0.5082, 0.4954, 0.0845], ["In", 0.7558, 0.7452, 0.0856], ["P", 0.1267, 0.3745, 0.0521], ["P", 0.3668, 0.1195, 0.0395], ["P", 0.1291, 0.8735, 0.04], ["P", 0.3753, 0.6305, 0.0462], ["P", 0.6183, 0.3665, 0.0332], ["P", 0.8635, 0.1182, 0.0427], ["P", 0.6273, 0.878, 0.0444], ["P", 0.8595, 0.6068, 0.0407], ["In", 0.0004, 0.2514, 0.0113], ["In", 0.2479, 0.9964, 0.9912], ["In", 0.0117, 0.7189, 0.0065], ["In", 0.2425, 0.5032, 0.0101], ["In", 0.4516, 0.2654, 0.9929], ["In", 0.7273, 0.9972, 0.9929], ["In", 0.4846, 0.769, 0.0057], ["In", 0.7639, 0.4444, 0.9821], ["O", 0.4333, 0.2608, 0.6095], ["O", 0.401, 0.8819, 0.8005], ["O", 0.6998, 0.0679, 0.6278], ["O", 0.1763, 0.5914, 0.4554], ["B", 0.7912, 0.6415, 0.9373], ["B", 0.5531, 0.9142, 0.5571], ["O", 0.6884, 0.6814, 0.5408], ["Hf", 0.3043, 0.3823, 0.9205], ["B", 0.2055, 0.856, 0.6867], ["O", 0.1507, 0.3895, 0.5861], ["O", 0.0222, 0.6215, 0.8978], ["O", 0.6866, 0.6303, 0.9573], ["O", 0.5839, 0.5777, 0.901], ["O", 0.6893, 0.974, 0.7209], ["Hf", 0.9842, 0.7793, 0.8895], ["B", 0.3339, 0.6076, 0.8412], ["Hf", 0.4056, 0.7773, 0.68], ["O", 0.92, 0.2943, 0.822], ["O", 0.201, 0.5089, 0.9109], ["O", 0.2927, 0.9326, 0.6829], ["Hf", 0.7369, 0.8884, 0.8904], ["B", 0.2237, 0.4696, 0.602], ["B", 0.2882, 0.1817, 0.7484], ["Hf", 0.5639, 0.1549, 0.6023], ["B", 0.7104, 0.9091, 0.7531], ["Hf", 0.1572, 0.7504, 0.6067], ["B", 0.5248, 0.1257, 0.4836], ["B", 0.7897, 0.4234, 0.4888], ["B", 0.9531, 0.9124, 0.6438], ["O", 0.6216, 0.8859, 0.7782], ["Hf", 0.0237, 0.2462, 0.8668], ["B", 0.1314, 0.2084, 0.9468], ["O", 0.725, 0.322, 0.4877], ["O", 0.4363, 0.3964, 0.8848], ["O", 0.5082, 0.6813, 0.7617], ["B", 0.2343, 0.891, 0.9024], ["O", 0.4732, 0.8489, 0.539], ["B", 0.9253, 0.8837, 0.9536], ["O", 0.0265, 0.4117, 0.8822], ["O", 0.8633, 0.8266, 0.8477], ["O", 0.4387, 0.6482, 0.8374], ["O", 0.6394, 0.2835, 0.5735], ["O", 0.2038, 0.5848, 0.5994], ["Hf", 0.9629, 0.3919, 0.7816], ["O", 0.4951, 0.0826, 0.6563], ["O", 0.1875, 0.1621, 0.7287], ["Hf", 0.5939, 0.3575, 0.5262], ["O", 0.38, 0.8621, 0.4516], ["Hf", 0.358, 0.3361, 0.8262], ["Hf", 0.0294, 0.4796, 0.9385], ["O", 0.138, 0.8553, 0.8825], ["B", 0.3448, 0.3238, 0.4955], ["Hf", 0.856, 0.7255, 0.8008], ["O", 0.4437, 0.0433, 0.4866], ["O", 0.9048, 0.2034, 0.903], ["Hf", 0.4806, 0.8813, 0.9205], ["O", 0.8172, 0.8646, 0.762], ["O", 0.4132, 0.1885, 0.8485], ["O", 0.4776, 0.4857, 0.7509], ["Hf", 0.5619, 0.1059, 0.8529], ["O", 0.8957, 0.8705, 0.4614], ["O", 0.2311, 0.7563, 0.6653], ["O", 0.5244, 0.2214, 0.5053], ["Hf", 0.3021, 0.1269, 0.8905], ["B", 0.0797, 0.7236, 0.7886], ["O", 0.646, 0.9044, 0.94], ["O", 0.1025, 0.5763, 0.9818], ["Hf", 0.7444, 0.2067, 0.9135], ["B", 0.4058, 0.5031, 0.5153], ["O", 0.1381, 0.3267, 0.9493], ["O", 0.7278, 0.4748, 0.8406], ["O", 0.1903, 0.7374, 0.7834], ["B", 0.7441, 0.5015, 0.8026], ["O", 0.5089, 0.8271, 0.6413], ["O", 0.2959, 0.4993, 0.8336], ["O", 0.1025, 0.4629, 0.5234], ["O", 0.8528, 0.5371, 0.7889], ["O", 0.3332, 0.8461, 0.8874], ["O", 0.527, 0.0226, 0.5701], ["O", 0.3185, 0.4271, 0.6199], ["O", 0.8743, 0.8993, 0.988], ["Hf", 0.1589, 0.6219, 0.5144], ["B", 0.1372, 0.0319, 0.8245], ["O", 0.56, 0.0906, 0.796], ["Hf", 0.9783, 0.8236, 0.5134], ["O", 0.1137, 0.9357, 0.8028], ["O", 0.0369, 0.8455, 0.6288], ["O", 0.7356, 0.8794, 0.6416], ["B", 0.2629, 0.9848, 0.584], ["O", 0.03, 0.6865, 0.8252], ["B", 0.7286, 0.7894, 0.548], ["O", 0.0394, 0.9897, 0.5073], ["O", 0.666, 0.4788, 0.7734], ["O", 0.2388, 0.2921, 0.8691], ["O", 0.375, 0.1095, 0.7336], ["O", 0.7339, 0.496, 0.5164], ["O", 0.926, 0.3695, 0.9735], ["O", 0.3557, 0.2142, 0.9388], ["Hf", 0.5487, 0.7532, 0.8122], ["O", 0.2207, 0.7918, 0.4972], ["O", 0.0105, 0.8019, 0.9505], ["O", 0.9284, 0.9147, 0.683], ["O", 0.6999, 0.6874, 0.812], ["O", 0.404, 0.8988, 0.9737], ["O", 0.6919, 0.1428, 0.9625], ["O", 0.7157, 0.6494, 0.4716], ["O", 0.4386, 0.625, 0.7005], ["B", 0.7136, 0.6153, 0.5088], ["O", 0.5125, 0.5095, 0.4975], ["O", 0.3631, 0.4164, 0.9757], ["O", 0.3043, 0.256, 0.7777], ["O", 0.2629, 0.8685, 0.5869], ["O", 0.5831, 0.8449, 0.867], ["B", 0.0704, 0.1791, 0.7379], ["O", 0.082, 0.737, 0.5544], ["O", 0.8678, 0.5609, 0.9475], ["O", 0.6039, 0.1103, 0.4539], ["O", 0.2553, 0.0249, 0.5443], ["O", 0.243, 0.0203, 0.8439], ["O", 0.6628, 0.8787, 0.5601], ["Hf", 0.2501, 0.8401, 0.8271], ["Hf", 0.1387, 0.1322, 0.5152], ["Hf", 0.6041, 0.9467, 0.6687], ["O", 0.0704, 0.2657, 0.5391], ["O", 0.8096, 0.7266, 0.9118], ["O", 0.1313, 0.1591, 0.9104], ["B", 0.7788, 0.9779, 0.6273], ["O", 0.3643, 0.3609, 0.4573], ["O", 0.1228, 0.1452, 0.9806], ["B", 0.5535, 0.4542, 0.7796], ["B", 0.4754, 0.597, 0.7372], ["O", 0.5183, 0.4007, 0.8133], ["Hf", 0.3314, 0.0997, 0.6679], ["O", 0.7125, 0.053, 0.8791], ["O", 0.3296, 0.5824, 0.52], ["Hf", 0.477, 0.9868, 0.7628], ["O", 0.1268, 0.869, 0.7135], ["O", 0.275, 0.2345, 0.4992], ["O", 0.4608, 0.0361, 0.8965], ["O", 0.0279, 0.285, 0.7427], ["O", 0.8795, 0.4355, 0.467], ["O", 0.6978, 0.3731, 0.9265], ["Hf", 0.9846, 0.9192, 0.736], ["O", 0.4882, 0.89, 0.7133], ["O", 0.0903, 0.4597, 0.8053], ["O", 0.8403, 0.8115, 0.5432], ["O", 0.0071, 0.0833, 0.7399], ["O", 0.6302, 0.2505, 0.8696], ["Hf", 0.6054, 0.4249, 0.8766], ["O", 0.0745, 0.124, 0.8289], ["O", 0.9951, 0.7502, 0.7622], ["O", 0.5041, 0.7111, 0.9457], ["O", 0.8963, 0.9274, 0.9172], ["Hf", 0.1233, 0.5415, 0.8557], ["B", 0.3497, 0.3172, 0.6299], ["Hf", 0.3466, 0.9027, 0.5083], ["O", 0.2393, 0.9788, 0.9283], ["O", 0.2451, 0.676, 0.8528], ["B", 0.1058, 0.3744, 0.5491], ["O", 0.3887, 0.387, 0.5274], ["O", 0.3019, 0.2629, 0.6615], ["O", 0.8918, 0.9853, 0.6192], ["B", 0.588, 0.6386, 0.9337], ["O", 0.2709, 0.0567, 0.6145], ["O", 0.9998, 0.6713, 0.4885], ["O", 0.1238, 0.1308, 0.4564]]}, "definitions": "The barrier for holes is the channel's valence edge less the insulator's, and that for electrons is the insulator's conduction edge less the channel's. By our own rule, the glass's valence edge passes over one filled level for every 20 anions, which in oxides usually puts it 0.2 to 0.7 eV under the highest, and with nitrogen can put it further. Its conduction edge passes over up to as many empty levels that are spread over fewer than ten atoms.", "run_times": ["r²SCAN and HSE06 on the channel's crystal in our DFT code (8 atoms): 28 s on 16 vCPUs (AMD EPYC).", "melt, quench and vibrations of the glass with PET-MAD, 6 runs (110 atoms): 899 to 1,088 s each on 4 vCPUs (Intel Xeon).", "r²SCAN relaxation of the glass in our DFT code, 6 runs (110 atoms): 247 to 1,365 s each on 16 vCPUs (AMD EPYC, Intel Xeon).", "levels of the glass in our DFT code, once with HSE06 and twice with dielectric-dependent PBE0, 6 runs (110 atoms): 320 to 625 s each on 16 vCPUs (AMD EPYC, Intel Xeon).", "melt and quench of the insulator on the channel with PET-MAD, 10 runs (254 atoms): 606 to 1,537 s each on 16 vCPUs (AMD EPYC, Intel Xeon).", "r²SCAN relaxation of the stack in our DFT code, 10 runs (254 atoms): 384 to 1,019 s each on 16 vCPUs (Intel Xeon)."]}